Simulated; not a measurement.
{"formula": "CaLaMnRuO6", "space_group": "Pc", "property": "band gap", "method": {"name": "HSE06, without phonons or spin–orbit coupling", "program": "dft", "known_error": "In our tests on 44 magnetic insulators of 3d metals, HSE06 missed the measured gap, mostly an edge of absorption, by 0.7 eV on average, and was usually too wide."}, "notes": ["An atomic sphere holds only a third to three quarters of a 4d or 5d ion's spin.", "Coordinates of k are in the reciprocal axes of the conventional cell.", "The remaining notes are on the crystal's structure and ground state.", "r²SCAN+U can choose the wrong magnetic order, or give one to a crystal that really has none."], "caution": "Some of these results are doubtful; see the notes after them.", "values": {"band_gap_eV": 0.84, "gap_type": "direct", "valence_top_at": "zone-boundary point k = (0.5, 0, 0)", "conduction_bottom_at": "zone-boundary point k = (0.5, 0, 0)", "least_direct_gap_eV": 0.84, "sizes_of_the_largest_moments_within_atomic_spheres_μB": {"Mn": 4.04, "Ru": 1.52}}, "structure": {"cell": {"a": 5.502, "b": 5.668, "c": 9.562, "beta": 125}, "sites": [["Ca", "2a", 0, 0.1932, 0], ["La", "2a", 0.477, 0.2959, 0.5013], ["Mn", "2a", 0.7345, 0.2491, 0.2492], ["Ru", "2a", 0.2372, 0.2495, 0.7518], ["O", "2a", 0.0889, 0.0342, 0.299], ["O", "2a", 0.3734, 0.4626, 0.1991], ["O", "2a", 0.4757, 0.0501, 0.7056], ["O", "2a", 0.5746, 0.277, 0.9913], ["O", "2a", 0.9092, 0.2181, 0.509], ["O", "2a", 0.994, 0.4416, 0.7982]], "relaxed_in": "r²SCAN+U (U = 1.7 eV on Mn)", "starting_structure": "a calculated one from the Materials Project"}, "ground_state": {"method": "r²SCAN+U", "program": "dft", "energy_above_hull_meV_per_atom": 4, "band_gap_eV": 0.25, "magnetic_order": "ferrimagnetic"}, "notes_on_the_results": {"notes": ["Both edges belong to the majority spin.", "HSE06 can hold up moments and open a false gap in a compound of a 4d or 5d metal that is really a metal, as many ruthenates and molybdates are.", "The remaining notes are on the crystal's structure and ground state.", "The ground state leaves out spin–orbit coupling, which is strong on Ru, and can change or remove the moments, and with them the order and any gap."]}, "run_times": {"this_property": ["HSE06 single point with band energies, 2 runs (20 atoms, 36 k-points, spin-polarised): 77 s (bands at 7 k-points) and 81 s (bands at 5 k-points) on 16 vCPUs (AMD EPYC).", "PBEsol+U single point (20 atoms, 12 k-points, spin-polarised): 14 s on 4 vCPUs (AMD EPYC).", "HSE06 single point (20 atoms, 36 k-points, spin-polarised): 52 s on 16 vCPUs (AMD EPYC).", "Together these used 57 vCPU-minutes."]}}